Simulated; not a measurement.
{"formula": "MgTe2O5", "space_group": "Pbcn", "property": "point defect", "of": {"defect": "Sb on Te's site"}, "method": {"name": "r²SCAN supercell at one k-point, searched from several starting structures in PBEsol, corrected for its size, and set against HSE06's band edges", "program": "VASP 6.6.1, with our DFT code for the band edges and the permittivity, and pydefect 0.10.1 for the correction", "known_error": "Twenty donors' levels were 0.15 eV from measured ones on average, but the seven deeper than 0.1 eV were 0.4 off and the worst 1.4, and localised holes were up to 0.8 eV too deep; formation energies were 0.5 eV off for Schottky and Frenkel pairs, nearly all in halides, and a like calculation of neutral oxygen vacancies was 0.8 eV off."}, "notes": ["Charges from +1 to −1 were calculated, in a supercell of 128 atoms whose images lie 12.9 Å apart. There, at one mean-value k-point, away from Γ, VASP relaxed nine defect structures with PBEsol, and then, with r²SCAN, the best at each charge that the defect held. A relaxation stops, often at its first step in the second functional, once it is predicted to gain under 4 meV more in the first or 8 meV in the second, and that gain is counted. One that runs out of steps may have up to 50 meV left. The size correction (after Kumagai and Oba) uses a static permittivity of 8 to 21 by axis.", "The remaining notes are on the crystal's structure and ground state.", "The gap in r²SCAN is typically 20 to 30% too narrow, by our tests."], "caution": "Some of these results are doubtful; see the notes after them.", "values": {"host_band_gap_eV": 3.37, "stable_charges": [0, -1], "further_charges_may_be_stable": true, "transition_levels": [{"charges": "0/-1", "above_valence_band_eV": 0.82, "below_conduction_band_eV": 2.54, "kind": "hole localised at the defect"}], "formation_energy_with_fermi_level_at_valence_band_top_eV": {"0": 1.47, "-1": 2.29}, "formation_energy_with_fermi_level_in_mid_gap_eV": 0.61, "growth_for_these_energies": {"favours_the_defect": "most", "chemical_potentials_from_elements_at_0_K_eV": {"Sb": -1.55, "Te": 0.0}, "in_equilibrium_with": ["the phases into which the crystal would decompose, in its place", "elemental Te", "solid TeO₂ from the Materials Project", "solid Mg₂Te₃O₈ from the Materials Project", "solid MgSb₂O₆ from the Materials Project"]}, "unpaired_electrons": {"0": 1, "-1": 0}}, "structure": {"cell": {"a": 7.291, "b": 10.697, "c": 5.988}, "sites": [["Mg", "4c", 0, 0.0574, 0.25], ["Te", "8d", 0.1347, 0.3455, 0.009], ["O", "4c", 0, 0.4372, 0.25], ["O", "8d", 0.1485, 0.066, 0.5504], ["O", "8d", 0.1897, 0.2051, 0.1832]], "relaxed_in": "r²SCAN", "starting_structure": "a measured one from the Crystallography Open Database"}, "ground_state": {"method": "r²SCAN", "program": "our DFT code", "energy_above_hull_meV_per_atom": 10, "magnetic_order": "none"}, "notes_on_the_results": {"notes": ["Aligned by the mean electrostatic potential, HSE06's valence-band top lies 0.41 eV below r²SCAN's, and its conduction-band bottom 0.24 eV above r²SCAN's, whose gap is 2.72 eV with the supercell's settings. These values leave out spin–orbit coupling, which narrows the ground state's gap by 0.05 eV. Unless it is said below, a deep level stays put while those edges move, so its depth changes by that edge's shift.", "At the level (0/−1) the hole is localised on a single Sb (one with 4 O neighbours). Its energy is taken from the orbital that it empties, in the distorted cell with that orbital filled, since r²SCAN would spread it out, and moves with the valence-band top from r²SCAN to HSE06. In our tests holes that spread this far over their neighbours came out 0.2 to 0.3 eV too deep in a cell of the usual size. It isn't known whether the defect can turn positive, since no starting structure put a second hole into the first one's distortion.", "At a charge of −1, it has 3 O at 1.92 to 2.12 Å, where Te had 3 O at 1.86 to 2.00 Å. At a charge of 0 the defect has the localised hole. 33% of its orbital is on one Sb, with 39% in all on four O nearby. The Sb's 4 bonds to O, of 1.92 to 2.48 Å, shorten by between 0.03 and 0.22 Å. Another bond of 2.10 Å, between one O and one Te, lengthens by 0.18 Å.", "These energies put the crystal 11 meV per atom above its competing phases of other formulas, which is within the functional's error, so it is taken as level with them, which narrows the chemical potentials' range or fixes them.", "The following capture's numbers are only for information, and aren't settled, since the carrier is loosely trapped, and in GaN such a one's emission came out 0.8 eV too low. At a charge of 0 the defect can capture an electron from the conduction-band bottom, which frees 2.54 eV. The atoms then move, by 2.7 amu^½ Å in mass-weighted distance, and give 0.88 eV to phonons, so the emission peaks at 1.66 eV. Of that relaxation, 0.26 eV is the correction for the cell's size, mostly for the ions' polarisation beyond it. The motion and its forces are only those within the cell. By the forces that set off that motion, the phonons' mean energy is 61 meV, and so the Huang–Rhys factor is 14. That makes the band 0.55 eV wide at half its height in the cold, and 0.60 eV at 300 K. The two states' parabolas cross 0.78 eV up, which is the classical barrier to capture without light. Any error in HSE06's gap passes into these energies.", "O₂ is taken as no richer than at 1000 K and 1 bar, and all else is at 0 K. With the Fermi level less than 1.07 eV below the conduction-band bottom its energy is below zero, so it would form until it had pushed the Fermi level back.", "Only the nearest neighbours are listed, so longer bonds may be left out. HSE06 often makes so wide a gap too narrow, by a few tenths of an eV or, in the widest, by over 2 eV, so levels may lie further from one edge or both than is given, and one just inside the true gap may be missed. The edges' error also passes into the formation energies of charged states, and of those with a shallow or localised carrier."]}, "run_times": {"this_property": ["Our DFT code, r²SCAN single point (32 atoms, 24 k-points): 17 s on 4 vCPUs (AMD EPYC).", "Our DFT code, HSE06 single point with band energies (32 atoms, 24 k-points, bands at 1 k-point): 3.0 min on 16 vCPUs (AMD EPYC).", "Our DFT code, r²SCAN single point with band energies (32 atoms, 54 k-points, bands at 4 k-points): 11 s on 16 vCPUs (AMD EPYC).", "Our DFT code, r²SCAN DFPT Γ-point phonons, permittivity and Born charges with their ground state (32 atoms, 36 k-points, further k-points of its own for the field's response): 3.0 min on 16 vCPUs (Intel Xeon).", "pydefect, finite-size charge corrections, 16 runs: 2 to 5 s each on 4 vCPUs (AMD EPYC), summing to 55 s.", "Its runs, timed or not, include those on the perfect crystal, and any on an element, but not those behind its hull of competing phases."]}}